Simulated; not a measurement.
{"formula": "SrZnSn", "space_group": "P6_3/mmc", "property": "relaxed structure and formation energy", "method": {"name": "r²SCAN", "program": "dft", "known_error": "On alloys and other crystals with few anions or none in our tests, it missed measured formation enthalpies by 0.05 eV per atom and volumes by 1.5% on average. Its competing phases and elements may have used any of our builds. Put on one zero, their energies agreed within 0.13 meV per atom in nine of ten, but about one magnetic run in fifty ended in another state."}, "notes": ["The values with spin–orbit coupling rest on a further run, with no atom moved. All the others leave it out.", "The hull is built from a list of measured and predicted phases of these elements, in the same method. Most of those were relaxed by a learned potential and then loosely by DFT, which in a few left the potential's cell as it was.", "The states at the Fermi level are averaged over about 0.1 eV.", "The formation energy is relative to fcc Sr (ferromagnetic in r²SCAN, unlike the real metal; the moments lower that metal by about 8 meV per Sr atom), hcp Zn and grey Sn.", "r²SCAN puts grey tin, the reference for Sn, about 0.1 eV per atom too far below white tin, the metal (against the real difference in Mehl et al., arXiv:2010.07168). So a metal's formation energy can be about 0.1 eV too high for each Sn atom, as our fit to measured intermetallics also finds, with a wide scatter. That changes its energy above the hull only where elemental Sn is a competing phase."], "caution": "Some of these results are doubtful; see the notes after them.", "structure": {"cell": {"a": 4.609, "c": 9.204}, "sites": [["Sr", "2a", 0, 0, 0], ["Zn", "2c", "1/3", "2/3", 0.25], ["Sn", "2d", "1/3", "2/3", 0.75]], "relaxed_in": "r²SCAN", "before_relaxation": {"source": "a calculated one from the Open Quantum Materials Database", "space_group": "P6_3mc", "cell": {"a": 4.734, "c": 8.523}, "sites": [["Sr", "2a", 0, 0, 0], ["Zn", "2b", "1/3", "2/3", 0.225], ["Sn", "2b", "1/3", "2/3", 0.7645]]}}, "values": {"formation_energy_eV_per_atom": -0.62, "energy_above_hull_meV_per_atom": 0, "cohesive_energy_eV_per_atom": 2.8, "band_gap_eV": 0.0, "states_at_fermi_level_per_eV_per_atom": 0.13, "unenhanced_sommerfeld_coefficient_mJ_per_K2_per_mol_of_atoms": 0.3, "density_g_per_cm3": 5.33, "volume_Å3_per_atom": 28.22, "magnetic_order": "none", "formation_energy_with_spin_orbit_eV_per_atom": -0.621, "band_gap_with_spin_orbit_eV": 0.0, "states_at_fermi_level_with_spin_orbit_per_eV_per_atom": 0.13, "dimensions_of_bonding": 3, "is_polar": false, "nearest_neighbours_Å": {"Zn–Sn": 2.66, "Sr–Zn": 3.52}, "neighbours": {"Sr": "6 Zn at 3.52 Å and 6 Sn at 3.52 Å", "Zn": "3 Sn at 2.66 Å and 6 Sr at 3.52 Å", "Sn": "3 Zn at 2.66 Å and 6 Sr at 3.52 Å"}, "lowest_mixture_of_other_formulas": [{"formula": "SrSn", "space_group": "Cmcm", "share_of_atoms": 0.562, "formation_energy_eV_per_atom": -0.795, "structure_is_from": "the Materials Project"}, {"formula": "Sr4Zn51", "space_group": "R-3", "share_of_atoms": 0.359, "formation_energy_eV_per_atom": -0.219, "structure_is_from": "the Materials Project"}, {"formula": "SrSn2", "space_group": "P6_3mc", "share_of_atoms": 0.078, "formation_energy_eV_per_atom": -0.604, "structure_is_by_analogy": true}], "energy_above_that_mixture_meV_per_atom": -47}, "notes_on_the_results": {"notes": ["DFT reaches this structure both by itself and after a learned potential has taken the relaxation's first steps. No distortion of lower symmetry was looked for, except any that an order of spins or orbitals brings, so the crystal may be unstable against one.", "The crystal's relaxation began in space group P6_3mc with 6 atoms in the primitive cell, and ended within 0.03 Å of the higher symmetry of space group P6_3/mmc.", "Learned potentials relaxed some other structures of this formula and put them higher, and DFT didn't calculate them, so one may still be lower. The nearest is in space group Pnma, and is estimated to lie about 25 meV per atom higher.", "The relaxed crystal is itself among the listed phases, one from the Materials Project, and the Materials Project or the COD lists a sample in that entry's space group, which needn't be the relaxed crystal's.", "No lower state came from starting with parallel spins.", "It has no gap, as the valence and conduction bands overlap, by at least 0.35 eV.", "With spin–orbit coupling it has no gap, as the valence and conduction bands overlap by at least 0.50 eV. Without it there is none, as they overlap by at least 0.35 eV. The two overlaps come from different k-points, so a change in them needn't all be the coupling's."]}, "run_times": {"relaxation_and_ground_state": ["The learned potential PET-MAD, first guess at the structure, which DFT may not use (6 atoms): 16 s on 4 vCPUs (AMD EPYC).", "r²SCAN single point, 5 runs (6 atoms): from 7 s (256 k-points, light settings) to 12 s (256 k-points, spin-polarised, light settings) on 4 vCPUs (AMD EPYC), summing to 51 s.", "r²SCAN relaxation, 3 runs (6 atoms): from 8 s (108 k-points, 2 steps) to 19 s (256 k-points, 6 steps) on 4 vCPUs (AMD EPYC), summing to 44 s.", "r²SCAN relaxation (6 atoms, 726 k-points, 4 steps): 14 s on 16 vCPUs (AMD EPYC).", "r²SCAN single point with band energies, 2 runs (6 atoms, 405 k-points): 12 s (bands at 12 k-points) and 25 s (bands at 114 k-points) on 4 vCPUs (AMD EPYC).", "r²SCAN single point with band energies (6 atoms, 405 k-points, bands at 331 k-points): 10 s on 16 vCPUs (AMD EPYC).", "r²SCAN single point with density of states (6 atoms, 196 k-points, 1,568-point k-mesh for the density of states): 16 s on 4 vCPUs (AMD EPYC).", "r²SCAN+SOC single point with density of states (6 atoms, 196 k-points, 1,568-point k-mesh for the density of states): 21 s on 16 vCPUs (AMD EPYC).", "r²SCAN+SOC single point with band energies (6 atoms, 196 k-points, bands at 10 k-points): 26 s on 4 vCPUs (AMD EPYC).", "Together these used 25 vCPU-minutes."]}}